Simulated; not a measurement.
{"title": "Selective deposition: binding and first reactions of MoF₆ [molybdenum hexafluoride] on bare Pt(111)", "notation": "A star marks what is bound to the surface.", "series": [{"series": "Selective deposition: MoF₆ [molybdenum hexafluoride] on each surface", "what_changes": "the surface"}, {"series": "Selective deposition: each precursor on bare Pt(111)", "what_changes": "the precursor"}], "method": {"slab": "The slab was cut from the bulk crystal, with 4 atomic layers. The lowest 2 are held at the bulk's places. For this record DFT relaxed all but the 32 held atoms of the slab's 64 (Pt₆₄), in a periodic cell of 11.10 by 11.10 Å at 120° (1.07 nm²) that is 25 Å high.", "dft": "Plane-wave PAW DFT, with a cutoff of 570 eV (around which the plane waves fade out), a 3×3 mesh of k-points centred on Γ, Gaussian smearing of 0.2 eV and a dipole correction. Each gas is one molecule in a box, at the same cutoff. Structures were converged on r²SCAN+rVV10's own forces, to 0.03 eV/Å unless a doubt says otherwise, by our optimiser, in which a learned potential only chooses the next point. Each energy is then a single point with a search for lower electronic states, magnetic ones included. The values in optB88-vdW, rev-vdW-DF2 and RPBE are such single points on r²SCAN+rVV10's structures, and not those methods' own minima or saddles. RPBE has no dispersion term, so can put a state that dispersion binds, as it does a large adsorbed molecule, far too high.", "search_for_poses": "Poses of the whole molecule were proposed by the learned potential PET-MAD-S 1.6.0 and another learned potential, from 240 starts and by brief heating. DFT relaxed 6 of the lowest. The bound state is the lowest that stayed whole, of those and of the reactions' own starts, and a lower one may exist.", "search_for_reactions": "The sorts of reaction were chosen by rule, from the molecule's groups and the face's sites. Each was searched with the potential PET-MAD (PET-MAD-S 1.6, learned from r²SCAN without spin), with D3(BJ) added, from many docked starts at a few sites of each kind and from the lowest poses, by climbing from half-made bonds and by driving them. DFT followed the likeliest paths of the likeliest sorts, going by their tops and by how firmly their products are held. A product is its own path's, and a lower one may lie at another site. A saddle has a negative curvature in DFT, and was followed down on both sides. No barrier was searched for between the gas, the bound state and a path's own start. A lower path, or another reaction altogether, may exist.", "warnings": "The optimiser's points go through the program's interface for dynamics, which can warn of a trajectory's energy whenever the search jumps to an unrelated structure. A real change of electronic state at a given structure shows against its single point, and is then listed as a doubt.", "states": "All of these are r²SCAN+rVV10's, unless a key names another method. An atom's number is its place in the cell, and a bonded neighbour is any atom within about 1.3 times the sum of the covalent radii, which at a saddle can be a mere contact. Energies count from the surface before the step, with any arriving gas far away. An imaginary wavenumber is from DFT's curvature along a direction that the optimiser's model gave, so its size is a lower limit. Atoms' moments are Hirshfeld's. Where a molecule has no bound empty level, its LUMO is a state of its box. A d band's centre is taken from 10 eV below the Fermi level to 5 eV above. The dipole is the whole cell's, and is positive where its positive end is on top. Lists of vibrations hold the other atoms still, and so can give a smaller imaginary one. Positions are those of the molecule and the atoms that hold it, with the vacuum along +z."}, "known_errors": ["This method's transition states missed our check against measurements: r²SCAN+rVV10 put 18 of 19, mostly of small molecules on silicon and metals, lower against the gas than experiments do, and was off by 0.38 eV on average (76% of their mean size, or 3.7 decades in a rate at 250 °C), and rev-vdW-DF2 by 0.30 eV (59%). A second check judged r²SCAN+rVV10's mean errors by pass marks that we fixed beforehand. Its measurements are mostly of small molecules, and its desorptions mostly of weakly bound ones, near 200 K. The 55 free-energy barriers to desorption from metals were 22% off, mostly too high, which passes, but is no better than guessing one value for all (rev-vdW-DF2 was 30% off, mostly too low, and misses). Without Au and Ag r²SCAN+rVV10's error is 32%, which would miss. The 31 on bare oxides and graphite were 18% off, which passes (rev-vdW-DF2 was 29% off, and misses). The 20 prefactors of desorption were 1.5 decades off, mostly too high, which only just passes, but is no better than guessing one value for all. The 16 free-energy barriers to a first reaction on metals were 26% off, mostly too low, which misses (rev-vdW-DF2 was 26% off, mostly too low, and misses). The 14 free-energy barriers to a layer's decomposition on metals were 51% off, mostly too high, which misses, and is no better than guessing one value for all (rev-vdW-DF2 was 50% off, and misses). The worst was four times too high, in a perfect layer that left its fragments no free site, and 3 more layers gave no value. The 10 chances that a precursor reacts at a collision were 4.2 decades off, too high in 8, which misses, and is no better than guessing one value for all (rev-vdW-DF2 was 4.0 decades off, too high in 8, and misses). About half of those references are our estimates from the dose that saturates a face, whereas the calculation is for its best site. The 12 chances that H₂ or CH₄ reacts at a collision with a metal were 1.6 decades off, too high in 12, which passes (rev-vdW-DF2 was 1.0 decades off, too high in 10, and passes). The 43 full layers' densities were 27% off, which misses. On metals the outcome was right for 42 of 43 molecules that react on heating, and 18 of 27 that leave whole, which misses. Another 5 of its slowest cases hadn't ended. No rate was checked for a precursor of Mo, Ru or Hf, on a native oxide, or for any precursor on a layer.", "In r²SCAN+rVV10, 39 bound states moved by 0.02 eV on average (1% of the binding), and by 0.2 eV at most. The tops of 34 fastest reactions moved by 0.11 eV (11% of the barrier): four were lower by 0.1 to 0.5 eV, and three were higher, the worst by 0.8 and 1.2 eV. Once a slower reaction's top fell by 0.5 eV, which made it the fastest. Both searches share their potentials and their rules for sites, so they can miss the same path.", "Outside the rates, energies are electronic ones, extrapolated to no smearing, with no zero-point, thermal or entropy terms and no spin–orbit coupling. They hold for this slab and coverage, and the slab's size wasn't varied for this case.", "The face is one ideal slab, without steps, defects or impurities other than any that its description names, and it carries one such molecule in each cell.", "These are calculated steps on ideal slabs, and no forecast of whether or where a film grows, even where the methods agree. A rule that we built on such steps called 22 of 50 published cases of selective deposition rightly (44%), where always saying “no selectivity” gets 25."], "doubts": ["Some of these results are doubtful; see the notes after them."], "binding": {"value": {"quantity": "adsorption energy, which is negative where it binds. With its sign turned it's the barrier to desorption, if none lies in the way of adsorption", "eV": {"r²SCAN+rVV10": -0.64, "optB88-vdW": -0.53, "rev-vdW-DF2": -0.38, "RPBE": 0.33}, "agreement": "The slab's 3 methods with dispersion agree on the sign, and span 0.26 eV, or 41% of r²SCAN+rVV10's value. RPBE, without dispersion, has the opposite sign to r²SCAN+rVV10."}, "relaxed_poses_above_the_lowest_in_r²SCAN+rVV10_eV": "0.00, 0.00, 0.00, 0.00, 0.01, 0.42. These are the relaxations' own energies, before any search for a lower magnetic state.", "held_by": "no bond or hydrogen bond, going by distances", "shortest_distances_Å": {"its F to the face's Pt": 2.62}, "states": {"the surface alone": {"bonded_neighbours_Å": {"Pt50": "9 Pt at 2.78 to 2.79", "Pt62": "9 Pt at 2.78 to 2.79"}, "bader_charges_e": {"Pt50": -0.05, "Pt62": -0.05}, "work_function_eV": 5.82, "d_band_centres_from_the_fermi_level_eV": {"Pt50": -2.42, "Pt62": -2.42}, "dipole_e_Å": 0.0}, "the free molecule": {"bonded_neighbours_Å": {"Mo65": "F70 1.83, F71 1.83, F67 1.83, F69 1.83, F68 1.83, F66 1.83", "F67": "Mo65 1.83", "F70": "Mo65 1.83"}, "bader_charges_e": {"Mo65": 3.25, "F67": -0.54, "F70": -0.54}, "homo_lumo_gap_eV": {"r²SCAN+rVV10": 4.87}}, "the bound molecule": {"bonded_neighbours_Å": {"Pt50": "9 Pt at 2.77 to 2.80", "Pt62": "9 Pt at 2.77 to 2.80", "Mo65": "F68 1.83, F69 1.83, F66 1.83, F71 1.87, F70 1.87, F67 1.87", "F67": "Mo65 1.87", "F70": "Mo65 1.87"}, "bader_charges_e": {"Pt50": 0.03, "Pt62": 0.03, "Mo65": 3.11, "F67": -0.61, "F70": -0.61, "sum over the atoms from the gas": -0.39}, "moments_muB": {"cell": 1.2, "Pt50": 0.03, "Pt62": 0.03, "Mo65": -0.25, "F67": 0.0, "F70": 0.0}, "work_function_eV": 6.34, "dipole_e_Å": -0.3}}, "vibrations": {"method": "r²SCAN+rVV10, harmonic, with imaginary wavenumbers written as negative", "moving_atoms": "F6Mo", "zero_point_energy_less_the_reactants_eV": -0.01, "wavenumbers_per_cm": [726, 696, 694, 613, 569, 569, 283, 279, 278, 257, 251, 250, 148, 148, 118, 50, 46, 45, 23, 16, 15]}, "positions_Å": "Pt50 -1.38 8.82 12.79; Pt62 -4.17 8.82 12.79; Mo65 -2.77 8.03 16.52; F66 -1.47 7.27 17.56; F67 -4.07 8.79 15.40; F68 -2.75 9.56 17.53; F69 -4.09 7.30 17.56; F70 -1.46 8.75 15.40; F71 -2.79 6.52 15.42"}, "notes_on_the_binding": ["In optB88-vdW the atoms' moments differ much from r²SCAN+rVV10's in the bound molecule.", "In rev-vdW-DF2 the atoms' moments differ much from r²SCAN+rVV10's in the bound molecule.", "In RPBE the atoms' moments differ much from r²SCAN+rVV10's in the bound molecule."], "reactions": [{"sort": "scission of its Mo–F bond", "equation": "MoF₆ → MoF₅* + F*", "reacting_bonds": {"where_the_path's_search_began": "with the molecule's Mo brought to a Pt atom bonded to nine Pt, and its F to a Pt atom bonded to nine Pt", "bonds_to_break": ["Mo65–F66"], "pairs_that_the_search_drew_together": ["Mo65–Pt60", "F66–Pt57"]}, "outcome": "5 saddles were found on the path.", "doubts": ["Some of these results are doubtful; see the notes after them."], "values": [{"quantity": "barrier, from the bound molecule to the highest saddle", "eV": {"r²SCAN+rVV10": 0.88, "optB88-vdW": 1.04, "rev-vdW-DF2": 1.06, "RPBE": 1.57}, "agreement": "The slab's 3 methods with dispersion span 0.18 eV, or 20% of r²SCAN+rVV10's value."}, {"quantity": "energy of the highest saddle, from the reactants apart", "eV": {"r²SCAN+rVV10": 0.24, "optB88-vdW": 0.51, "rev-vdW-DF2": 0.68, "RPBE": 1.9}, "agreement": "The slab's 3 methods with dispersion agree on the sign, and span 0.44 eV, or 183% of r²SCAN+rVV10's value. RPBE, without dispersion, has the same sign as r²SCAN+rVV10."}, {"quantity": "reaction energy with all the products on the surface, from the reactants apart", "eV": {"r²SCAN+rVV10": 0.1, "optB88-vdW": 0.35, "rev-vdW-DF2": 0.51, "RPBE": 1.5}, "agreement": "The slab's 3 methods with dispersion agree on the sign, and span 0.41 eV, or 410% of r²SCAN+rVV10's value. RPBE, without dispersion, has the same sign as r²SCAN+rVV10."}], "notes": ["Where two minima follow each other on the path, the saddle between them wasn't located. They can differ in conformation or in bonding.", "In optB88-vdW the atoms' moments differ much from r²SCAN+rVV10's in the path's start.", "In rev-vdW-DF2 the atoms' moments differ much from r²SCAN+rVV10's in the path's start.", "In RPBE the atoms' moments differ much from r²SCAN+rVV10's in the path's start."], "states": [{"state": "the path's start", "is": "a minimum", "energy_eV": -0.64, "lengths_Å": {"Mo65–F66": 1.87, "Mo65–Pt60": 4.07, "F66–Pt57": 3.88}, "bonded_neighbours_Å": {"Pt57": "9 Pt at 2.76 to 2.79", "Pt60": "9 Pt at 2.77 to 2.80", "Mo65": "F70 1.83, F68 1.83, F67 1.83, F71 1.87, F69 1.87, F66 1.87", "F66": "Mo65 1.87"}, "bader_charges_e": {"Pt57": -0.04, "Pt60": 0.03, "Mo65": 3.11, "F66": -0.61, "sum over the atoms from the gas": -0.38}, "moments_muB": {"cell": 1.17, "Pt57": 0.02, "Pt60": 0.03, "Mo65": -0.25, "F66": 0.0}, "work_function_eV": 6.34, "dipole_e_Å": -0.3}, {"state": "intermediate 1", "is": "a minimum", "energy_eV": -0.24, "lengths_Å": {"Mo65–F66": 1.87, "Mo65–Pt60": 3.32, "F66–Pt57": 2.73}}, {"state": "saddle 1", "is": "a saddle", "energy_eV": -0.09, "lengths_Å": {"Mo65–F66": 2.09, "Mo65–Pt60": 2.69, "F66–Pt57": 2.12}, "imaginary_wavenumber_per_cm": 33, "bonded_neighbours_Å": {"Pt57": "F66 2.12, 9 Pt at 2.71 to 2.84", "Pt60": "Mo65 2.69, 9 Pt at 2.78 to 2.89", "Mo65": "F67 1.84, F68 1.84, F69 1.85, F71 1.88, F70 1.93, F66 2.09, Pt60 2.69", "F66": "Mo65 2.09, Pt57 2.12"}, "bader_charges_e": {"Pt57": 0.2, "Pt60": -0.15, "Mo65": 2.9, "F66": -0.62, "sum over the atoms from the gas": -0.56}, "work_function_eV": 6.65, "dipole_e_Å": -0.48}, {"state": "intermediate 2", "is": "a minimum", "energy_eV": -0.12, "lengths_Å": {"Mo65–F66": 2.09, "Mo65–Pt60": 2.55, "F66–Pt57": 2.13}, "other_bonds_since_the_reactants": "Pt56–F70 formed"}, {"state": "saddle 2", "is": "a saddle", "energy_eV": -0.06, "lengths_Å": {"Mo65–F66": 2.12, "Mo65–Pt60": 2.45, "F66–Pt57": 2.11}, "imaginary_wavenumber_per_cm": 49, "bonded_neighbours_Å": {"Pt57": "F66 2.11, 9 Pt at 2.71 to 2.85", "Pt60": "Mo65 2.45, 9 Pt at 2.79 to 2.86", "Mo65": "F68 1.84, F71 1.85, F69 1.88, F67 1.88, F70 2.12, F66 2.12, Pt60 2.45", "F66": "Pt57 2.11, Mo65 2.12"}, "bader_charges_e": {"Pt57": 0.2, "Pt60": -0.22, "Mo65": 2.81, "F66": -0.62, "sum over the atoms from the gas": -0.66}, "work_function_eV": 6.67, "dipole_e_Å": -0.5, "other_bonds_since_the_reactants": "Pt56–F70 formed"}, {"state": "intermediate 3", "is": "a minimum", "energy_eV": -0.22, "lengths_Å": {"Mo65–F66": 1.87, "Mo65–Pt60": 3.36, "F66–Pt57": 2.71}}, {"state": "intermediate 4", "is": "a minimum", "energy_eV": -0.24, "lengths_Å": {"Mo65–F66": 1.86, "Mo65–Pt60": 3.3, "F66–Pt57": 3.01}}, {"state": "saddle 3", "is": "a saddle", "energy_eV": -0.1, "lengths_Å": {"Mo65–F66": 2.08, "Mo65–Pt60": 2.72, "F66–Pt57": 2.11}, "imaginary_wavenumber_per_cm": 35, "bonded_neighbours_Å": {"Pt57": "F66 2.11, 9 Pt at 2.72 to 2.87", "Pt60": "Mo65 2.72, 9 Pt at 2.77 to 2.90", "Mo65": "F71 1.84, F68 1.84, F70 1.85, F67 1.88, F69 1.91, F66 2.08, Pt60 2.72", "F66": "Mo65 2.08, Pt57 2.11"}, "bader_charges_e": {"Pt57": 0.2, "Pt60": -0.14, "Mo65": 2.91, "F66": -0.62, "sum over the atoms from the gas": -0.55}, "work_function_eV": 6.63, "dipole_e_Å": -0.47}, {"state": "intermediate 5", "is": "a minimum", "energy_eV": -0.14, "lengths_Å": {"Mo65–F66": 2.08, "Mo65–Pt60": 2.54, "F66–Pt57": 2.12}, "other_bonds_since_the_reactants": "Pt61–F69 formed"}, {"state": "saddle 4", "is": "a saddle", "energy_eV": 0.22, "lengths_Å": {"Mo65–F66": 4.04, "Mo65–Pt60": 2.44, "F66–Pt57": 2.05}, "imaginary_wavenumber_per_cm": 63, "bonded_neighbours_Å": {"Pt57": "F66 2.05, 9 Pt at 2.65 to 2.92", "Pt60": "Mo65 2.44, 9 Pt at 2.74 to 2.97", "Mo65": "F70 1.85, F69 1.86, F67 1.86, F68 1.86, F71 1.86, Pt60 2.44", "F66": "Pt57 2.05"}, "bader_charges_e": {"Pt57": 0.24, "Pt60": -0.24, "Mo65": 2.88, "F66": -0.58, "sum over the atoms from the gas": -0.61}, "work_function_eV": 6.74, "dipole_e_Å": -0.54}, {"state": "intermediate 6", "is": "a minimum", "energy_eV": 0.21, "lengths_Å": {"Mo65–F66": 4.27, "Mo65–Pt60": 2.44, "F66–Pt57": 2.15}, "other_bonds_since_the_reactants": "Pt58–F66 formed"}, {"state": "saddle 5", "is": "a saddle", "energy_eV": 0.24, "lengths_Å": {"Mo65–F66": 4.64, "Mo65–Pt60": 2.44, "F66–Pt57": 2.5}, "imaginary_wavenumber_per_cm": 82, "bonded_neighbours_Å": {"Pt57": "9 Pt at 2.69 to 2.89", "Pt60": "Mo65 2.44, 9 Pt at 2.75 to 2.97", "Mo65": "F67 1.86, F70 1.86, F71 1.86, F69 1.86, F68 1.86, Pt60 2.44", "F66": "Pt58 2.04"}, "bader_charges_e": {"Pt57": 0.09, "Pt60": -0.24, "Mo65": 2.88, "F66": -0.58, "sum over the atoms from the gas": -0.61}, "work_function_eV": 6.75, "dipole_e_Å": -0.55, "other_bonds_since_the_reactants": "Pt58–F66 formed"}, {"state": "the path's end", "is": "a minimum", "energy_eV": 0.1, "lengths_Å": {"Mo65–F66": 5.55, "Mo65–Pt60": 2.45, "F66–Pt57": 3.45}, "bonded_neighbours_Å": {"Pt57": "9 Pt at 2.75 to 2.81", "Pt60": "Mo65 2.45, 9 Pt at 2.78 to 2.95", "Mo65": "F67 1.85, F71 1.86, F69 1.86, F70 1.86, F68 1.86, Pt60 2.45", "F66": "Pt58 1.94"}, "bader_charges_e": {"Pt57": -0.01, "Pt60": -0.25, "Mo65": 2.88, "F66": -0.56, "sum over the atoms from the gas": -0.59}, "work_function_eV": 6.84, "dipole_e_Å": -0.6, "other_bonds_since_the_reactants": "Pt58–F66 formed"}], "vibrations_at_its_top": {"method": "r²SCAN+rVV10, harmonic, with imaginary wavenumbers written as negative", "moving_atoms": "F6Mo", "zero_point_energy_less_the_reactants_eV": -0.05, "wavenumbers_per_cm": [666, 656, 654, 618, 583, 414, 276, 268, 266, 257, 178, 172, 163, 129, 87, 58, 41, 25, 23, 8, -67]}, "positions_Å": {"saddle 5": "Pt57 5.51 6.35 12.76; Pt58 4.06 8.82 12.80; Pt60 6.92 3.99 13.05; Mo65 6.96 4.01 15.49; F66 4.91 8.05 14.49; F67 6.43 2.24 15.60; F68 6.98 4.09 17.35; F69 7.53 5.78 15.50; F70 5.18 4.54 15.57; F71 8.73 3.46 15.55", "the path's end": "Pt57 5.55 6.40 12.77; Pt58 4.17 8.82 12.84; Pt60 6.94 4.01 13.03; Mo65 6.98 3.99 15.47; F66 4.11 8.80 14.78; F67 6.58 2.18 15.55; F68 6.93 4.04 17.33; F69 7.44 5.80 15.52; F70 5.17 4.40 15.52; F71 8.79 3.57 15.54"}, "notes_on_the_results": {"doubts": ["Intermediate 1 lies 0.41 eV above the path's start. No path up to it was converged, so a higher saddle may lie there.", "The program warned of the electronic state or energy of the surface before the step (unconfirmed nonmagnetic state).", "The single point of the path's start has a force of 0.15 eV/Å, where the run that made its structure had 0.01. That run had no spin, and the single point has moments.", "The program warned of the electronic state or energy of intermediate 1 (unconfirmed nonmagnetic state).", "The program warned of the electronic state or energy of saddle 1 (unconfirmed nonmagnetic state).", "The program warned of the electronic state or energy of intermediate 2 (unconfirmed nonmagnetic state).", "The program warned of the electronic state or energy of saddle 2 (unconfirmed nonmagnetic state).", "The single point of intermediate 3 has a force of 0.11 eV/Å, where the run that made its structure had 0.02. That run had no spin, and the single point has moments.", "The program warned of the electronic state or energy of intermediate 4 (unconfirmed nonmagnetic state).", "The program warned of the electronic state or energy of saddle 3 (unconfirmed nonmagnetic state).", "The program warned of the electronic state or energy of intermediate 5 (unconfirmed nonmagnetic state).", "The program warned of the electronic state or energy of saddle 4 (unconfirmed nonmagnetic state).", "The program warned of the electronic state or energy of intermediate 6 (unconfirmed nonmagnetic state).", "The program warned of the electronic state or energy of saddle 5 (unconfirmed nonmagnetic state).", "The program warned of the electronic state or energy of the path's end (unconfirmed nonmagnetic state)."]}}], "rates": {"about": "Rates are by transition-state theory, from each named method's energies on r²SCAN+rVV10's structures, with a value for each temperature. The spread is the range of the methods' logarithms. rev-vdW-DF2 and optB88-vdW are close kin, so their agreement shows little. Gases are ideal, with their translation, rigid rotation, symmetry number and spin. Calculated vibrations are r²SCAN+rVV10's harmonic ones, of the whole molecule and of the surface's light atoms that it engages. A small imaginary one counts as real, and any under 50 cm⁻¹ is raised to that. Every site is taken to cover 0.2 nm², to match the calculated one, to ignore its neighbours and to trap each molecule that strikes it while it's empty. Desorption follows from that by detailed balance. “At once” marks a constant over kT/h, about 10¹³ s⁻¹, where this theory fails and no spread is given. A reaction's rate is how fast an unreacted site is converted for good, if that were its only reaction. A product can fall back until its by-product leaves, or until a further step uses it up, which is assumed to take a second. Only the time that a site spends unreacted is counted, so a rate can exceed that step's. The rate includes the wait for a molecule, so it can't exceed the collisions, and methods that all reach that limit may still differ on the barrier. Tunnelling, other conformers and a weakly bound molecule's free gliding are left out, so the spread isn't the whole error. These are single steps on an ideal face, and not rates of growth.", "celsius": [150, 250, 350, 450], "gas_pressure_Pa": 10, "log10_collisions_with_a_site_per_second": [4.2, 4.2, 4.2, 4.1], "the_whole_molecule": {"vibrations": "calculated", "entropy_of_adsorption_J_per_mol_K_at_250_C_and_1_bar": -134, "desorption": {"log10_prefactor_per_second_at_250_C": 15.0, "arrhenius_activation_energy_eV_at_250_C": {"r²SCAN+rVV10": 0.54, "rev-vdW-DF2": 0.28, "optB88-vdW": 0.43}, "log10_rate_constant_per_second": {"r²SCAN+rVV10": [8.5, 9.8, 10.6, 11.2], "rev-vdW-DF2": [11.6, 12.3, 12.7, 13.0], "optB88-vdW": [9.9, 10.9, 11.5, 12.0], "spread": [3.1, 2.5, 2.1, 1.8]}}, "log10_share_of_sites_taken_if_it_did_not_react": {"r²SCAN+rVV10": [-4.3, -5.6, -6.4, -7.0], "rev-vdW-DF2": [-7.4, -8.1, -8.5, -8.9], "optB88-vdW": [-5.6, -6.7, -7.4, -7.8], "spread": [3.1, 2.5, 2.1, 1.9]}}, "reactions": [{"equation": "MoF₆ → MoF₅* + F*", "note": "By r²SCAN+rVV10 at 150 °C its product mostly falls back, so its rate rests on the assumed further step, and would be higher if that is quicker, as when its parts move apart on the metal or one of them desorbs.", "vibrations": "calculated", "over_its_transition_state_from_the_bound_molecule": {"log10_prefactor_per_second_at_250_C": 12.8, "arrhenius_activation_energy_eV_at_250_C": {"r²SCAN+rVV10": 0.87, "rev-vdW-DF2": 1.05, "optB88-vdW": 1.03}, "log10_rate_constant_per_second": {"r²SCAN+rVV10": [2.4, 4.4, 5.7, 6.7], "rev-vdW-DF2": [0.3, 2.7, 4.3, 5.5], "optB88-vdW": [0.5, 2.8, 4.4, 5.6], "spread": [2.1, 1.7, 1.4, 1.2]}}, "log10_reverse_rate_constant_per_second": {"r²SCAN+rVV10": [10.9, 11.2, 11.4, 11.5], "rev-vdW-DF2": [10.5, 10.9, 11.1, 11.3], "optB88-vdW": [10.5, 10.9, 11.1, 11.3], "spread": [0.4, 0.3, 0.3, 0.2]}, "log10_rate_of_first_reaching_its_product_per_site_per_second": {"r²SCAN+rVV10": [-1.9, -1.2, -0.7, -0.3], "rev-vdW-DF2": [-7.1, -5.4, -4.2, -3.4], "optB88-vdW": [-5.1, -3.8, -2.9, -2.2], "spread": [5.2, 4.2, 3.5, 3.1]}, "log10_rate_per_site_per_second": {"r²SCAN+rVV10": [-12.7, -12.4, -12.1, -11.9], "rev-vdW-DF2": [-17.6, -16.3, -15.4, -14.7], "optB88-vdW": [-15.6, -14.7, -14.1, -13.6], "spread": [4.9, 3.9, 3.3, 2.8]}}]}, "notes_on_the_results": {"doubts": ["The program warned of the electronic state or energy of the surface alone (unconfirmed nonmagnetic state).", "The single point of the bound molecule has a force of 0.16 eV/Å, where the run that made its structure had 0.02. That run had no spin, and the single point has moments."]}, "run_times": ["placing of the adsorbate's starts, by geometry alone: 3 s on 4 vCPUs (Intel Xeon).", "relaxations with a learned potential, and not DFT, 2 runs (71 atoms): 3 to 23 s each on one shared H100.", "anneals by molecular dynamics, and relaxations with a learned potential, and not DFT, 2 runs (71 atoms): 24 to 40 s each on one shared H100.", "search for poses with the learned potential PET-MAD-S 1.6.0 and D3 (71 atoms): 493 s on 16 vCPUs (Intel Xeon).", "r²SCAN+rVV10 relaxation, with the learned potential PET-MAD choosing the steps, 8 runs (64 to 71 atoms): 113 to 1,166 s each on 16 vCPUs (AMD EPYC, Intel Xeon).", "r²SCAN+rVV10 single point, with a search for lower electronic states, 16 runs (64 to 71 atoms): 1,273 to 3,891 s each on 16 vCPUs (AMD EPYC, Intel Xeon).", "r²SCAN+rVV10 relaxation of a molecule in the DFT code, with the learned potential PET-MAD choosing the steps (7 atoms): 32 s on 8 vCPUs (AMD EPYC).", "r²SCAN+rVV10 single point of a molecule in the DFT code, with a search for lower electronic states (7 atoms): 32 s on 8 vCPUs (AMD EPYC).", "search for the step's paths with the learned potential PET-MAD and D3(BJ) (71 atoms): 1,597 s on 32 vCPUs (AMD EPYC).", "r²SCAN+rVV10 search for saddles and their ends in the DFT code, with the learned potential PET-MAD choosing the steps (71 atoms): 17,208 s on 32 vCPUs (AMD EPYC).", "rev-vdW-DF2 single point of a molecule in the DFT code, with a search for lower electronic states (7 atoms): 16 s on 8 vCPUs (AMD EPYC).", "optB88-vdW single point of a molecule in the DFT code, with a search for lower electronic states (7 atoms): 19 s on 8 vCPUs (AMD EPYC).", "RPBE single point of a molecule in the DFT code, with a search for lower electronic states (7 atoms): 15 s on 8 vCPUs (AMD EPYC).", "rev-vdW-DF2 single point, with a search for lower electronic states (64 atoms): 296 s on 16 vCPUs (AMD EPYC).", "optB88-vdW single point, with a search for lower electronic states (64 atoms): 306 s on 16 vCPUs (AMD EPYC).", "RPBE single point, with a search for lower electronic states (64 atoms): 272 s on 16 vCPUs (AMD EPYC).", "rev-vdW-DF2 single points on 7 structures in the DFT code, with a search for lower electronic states (71 atoms): 1,525 s on 32 vCPUs (AMD EPYC).", "optB88-vdW single points on 7 structures in the DFT code, with a search for lower electronic states (71 atoms): 1,862 s on 32 vCPUs (AMD EPYC).", "RPBE single points on 7 structures in the DFT code, with a search for lower electronic states (71 atoms): 2,345 s on 32 vCPUs (Intel Xeon).", "r²SCAN+rVV10 force constants by finite differences in the DFT code, 6 runs (71 atoms): 864 to 4,751 s each on 16 vCPUs (AMD EPYC, Intel Xeon).", "r²SCAN+rVV10 force constants by finite differences in the DFT code (7 atoms): 161 s on 8 vCPUs (AMD EPYC).", "rev-vdW-DF2 single point, with a search for lower electronic states (71 atoms): 537 s on 32 vCPUs (Intel Xeon).", "optB88-vdW single point, with a search for lower electronic states (71 atoms): 807 s on 32 vCPUs (Intel Xeon).", "RPBE single point, with a search for lower electronic states (71 atoms): 325 s on 32 vCPUs (AMD EPYC)."]}